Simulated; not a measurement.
{"formula": "Cs2ZnGe3Se8", "space_group": "P2_12_12_1", "property": "relaxed structure and ground state", "method": {"name": "LAK", "program": "VASP 6.6.1", "in_general": "The crystal is relaxed with density functional theory in VASP, a plane-wave PAW code, using LAK, a meta-GGA functional, with spin. DFT starts from a learned potential's guess (PET-MAD or PET-OMat) where that lies near the starting structure, and from the starting structure too where the guess goes far. A few collinear magnetic orders are tried wherever a moment survives, and the relaxation keeps the starting symmetry unless such an order lowers it. All this is at 0 K, for perfectly ordered crystals, without zero-point energy, spin–orbit coupling, a Hubbard U or long-range dispersion forces. VASP gives the energies, forces and stresses, and our own optimiser moves the atoms and the cell, with the stress corrected for the finite cutoff."}, "values": {"volume_Å3_per_atom": 32.46, "density_g_per_cm3": 4.31, "formation_energy_eV_per_atom": -0.761, "band_gap_eV": 1.95, "least_direct_gap_eV": 1.95, "magnetic_order": "none"}, "structure": {"cell": {"a": 7.731, "b": 12.991, "c": 18.102}, "sites": [["Cs", "4a", 0.2418, 0.1927, 0.3483], ["Cs", "4a", 0.2482, 0.1265, 0.9457], ["Zn", "4a", 0.0107, 0.9951, 0.6514], ["Ge", "4a", 0.0123, 0.5237, 0.3481], ["Ge", "4a", 0.234, 0.5482, 0.6788], ["Ge", "4a", 0.2378, 0.558, 0.0177], ["Se", "4a", 0.0008, 0.9028, 0.0477], ["Se", "4a", 0.0018, 0.9111, 0.2605], ["Se", "4a", 0.0145, 0.1088, 0.7633], ["Se", "4a", 0.0178, 0.1105, 0.5392], ["Se", "4a", 0.2318, 0.369, 0.6395], ["Se", "4a", 0.2379, 0.1267, 0.1502], ["Se", "4a", 0.2387, 0.3734, 0.8459], ["Se", "4a", 0.2407, 0.379, 0.056]], "relaxed_in": "LAK", "starting_structure": "a measured one from the Crystallography Open Database", "before_relaxation": {"space_group": "P2_12_12_1", "cell": {"a": 7.576, "b": 12.619, "c": 17.654}, "sites": [["Cs", "4a", 0.2452, 0.1851, 0.3484], ["Cs", "4a", 0.2486, 0.1255, 0.9464], ["Zn", "4a", 0.0125, 0.9973, 0.6516], ["Ge", "4a", 0.0114, 0.5195, 0.3476], ["Ge", "4a", 0.2362, 0.549, 0.679], ["Ge", "4a", 0.2377, 0.5607, 0.0168], ["Se", "4a", 0.003, 0.8973, 0.0482], ["Se", "4a", 0.0045, 0.9037, 0.2612], ["Se", "4a", 0.0162, 0.1115, 0.7648], ["Se", "4a", 0.0212, 0.1159, 0.5392], ["Se", "4a", 0.2362, 0.367, 0.6411], ["Se", "4a", 0.2372, 0.1281, 0.1502], ["Se", "4a", 0.2383, 0.3751, 0.8447], ["Se", "4a", 0.241, 0.379, 0.0536]]}}, "measured": ["Measured at an unlisted temperature: a = 7.576 Å, b = 12.619 Å and c = 17.654 Å (Morris et al., Chemistry of Materials, 2013; COD 4001807). The relaxed volume is 7.7% larger. In the measured cell, the relaxed fractional coordinates put every atom within 0.10 Å of its measured place."], "notes_on_the_results": {"notes": ["Relaxed Cs₂ZnGe₃Se₈: space group P2_12_12_1, 56 atoms in the primitive cell, 32.46 Å³ per atom, 4.31 g/cm³", "Neighbours: Cs1 has 10 Se at 3.69 to 4.40 Å [1 more Se at 4.61 Å]. Cs2 has 9 Se at 3.68 to 3.95 Å. Zn has 4 Se (1 at 2.49, 2 at 2.51 and 1 at 2.52 Å) [ZnSe₄ tetrahedron, angles 101 to 114°]. Ge1, Ge2 and Ge3 have 4 Se at 2.33 to 2.46 Å [GeSe₄ tetrahedron, angles 96 to 117°]. Se1 and Se2 have 2 Ge at 2.40 to 2.46 Å (101 to 102° apart) and 3 Cs at 3.81 to 4.40 Å. Se3 and Se6 have 1 Ge at 2.33 to 2.35 Å, 1 Zn at 2.51 Å (Ge–Se–Zn 99 to 106°) and 2 Cs at 3.69 to 3.89 Å. Se4 has 1 Ge at 2.33 Å, 1 Zn at 2.52 Å (Ge–Se–Zn 99°) and 3 Cs (1 at 3.90, 1 at 3.95 and 1 at 4.01 Å). Se5 has 2 Ge at 2.41 and 2.43 Å (84° apart) and 2 Cs at 3.88 and 4.03 Å. Se7 has 1 Ge at 2.34 Å, 1 Zn at 2.49 Å (Ge–Se–Zn 106°) and 1 Cs at 3.68 Å. Se8 has 2 Ge at 2.42 and 2.43 Å (84° apart) and 3 Cs (1 at 3.81, 1 at 3.84 and 1 at 3.92 Å). The shortest Ge–Ge distance is 3.23 Å and Zn–Ge 3.67 Å.", "Formation energy: −0.761 eV per atom, from bcc Cs (space group Im-3m), hcp Zn (space group P6_3/mmc), Ge (space group Fd-3m) and trigonal Se (space group P3_121).", "Magnetism: no moments survive from a start with parallel spins.", "Band gap (LAK): 1.95 eV, direct, at a point near k = (0, 0.11, 0). Here k is in the reciprocal axes of the conventional cell."]}, "run_times": {"this_calculation": ["The learned potential PET-MAD, first guess at the structure, which DFT may not use (56 atoms): 11 s on 4 vCPUs (Intel Xeon).", "VASP, LAK single point, 2 runs (56 atoms): 24 min (4 k-points, spin-polarised, light settings) and 50 min (12 k-points) on 16 vCPUs (AMD EPYC).", "The learned potential PET-OMat, finite-difference Hessian to precondition DFT's relaxation (56 atoms): 24 s on 4 vCPUs (AMD EPYC).", "VASP, LAK relaxation (56 atoms, 4 k-points, 18 steps): 3.8 h on 16 vCPUs (AMD EPYC).", "VASP, LAK single point with band energies (56 atoms, 6 k-points, bands at 44 k-points): 2.8 h on 16 vCPUs (AMD EPYC).", "Together these used 125 vCPU-hours."]}}